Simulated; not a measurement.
{"formula": "RuTaO4", "space_group": "I4_1md", "property": "band gap", "method": {"name": "HSE06, without phonons or spin–orbit coupling", "program": "dft", "known_error": "In our one test on a magnet of a 4d or 5d metal HSE06's gap was about 2 eV wider than the measured one, and in 44 magnetic insulators of 3d metals it missed by 0.7 eV on average."}, "notes": ["The least direct gap is taken within one spin.", "HSE06's band edges were sought on its k-mesh, at points where the ground state's bands lie at or near their edges, and where its own levels pointed to a narrower gap. So a place that symmetry doesn't fix is usually taken from those bands, and is only rough.", "HSE06 with spin–orbit coupling isn't set up here for magnets.", "Spin–orbit coupling, which is left out, may change this gap.", "An atomic sphere holds only a third to three quarters of a 4d or 5d ion's spin.", "Coordinates of k are in the reciprocal axes of the conventional cell.", "The remaining notes are on the crystal's structure and ground state.", "Without a U, r²SCAN can turn an insulating oxide or halide with moments into a metal.", "The magnetic orders were compared without spin–orbit coupling, which is strong on Ru, and can change which is lowest.", "r²SCAN can give a metal moments that are too large, or that the real one lacks, and can choose the wrong order."], "caution": "Some of these results are doubtful; see the notes after them.", "structure": {"cell": {"a": 6.762, "c": 5.887}, "sites": [["Ru", "4a", 0, 0, 0], ["Ta", "4a", 0, 0, 0.4779], ["O", "8b", 0, 0.2011, 0.7364], ["O", "8b", 0, 0.2097, 0.2547]], "relaxed_in": "r²SCAN", "starting_structure": "a calculated one from the Alexandria database"}, "values": {"band_gap_eV": 1.44, "gap_type": "indirect", "valence_top_at": "near k = (0.64, 0, 0)", "conduction_bottom_at": "Γ", "least_direct_gap_eV": 1.73, "least_direct_gap_at": "near k = (0, 0, 0.4)", "band_gap_with_spin_orbit_eV": null, "sizes_of_the_largest_moments_within_atomic_spheres_μB": {"Ru": 0.62}}, "ground_state": {"method": "r²SCAN", "program": "dft", "energy_above_hull_meV_per_atom": 33, "band_gap_eV": 0.0, "band_gap_with_spin_orbit_eV": 0.0, "magnetic_order": "ferromagnetic", "kind_of_order_is_decided_in_this_method": false}, "notes_on_the_results": {"notes": ["Both edges belong to the minority spin.", "HSE06 can hold up moments and open a false gap in a compound of a 4d or 5d metal that is really a metal, as many ruthenates and molybdates are.", "The structure was relaxed as a metal's, since r²SCAN leaves it no gap.", "The remaining notes are on the crystal's structure and ground state.", "The magnetic order is undecided, since the lowest states are too close to rank with confidence.", "The gap depends on the order: in r²SCAN and on the same k-points, another state, with opposed spins and no net moment, has a gap of 0.33 eV."]}, "run_times": {"this_property": ["HSE06 single point with band energies, 2 runs (12 atoms, 5×5×5 k-mesh, spin-polarised): 69 s (bands at 4 k-points) and 1.7 min (bands at 13 k-points) on 16 vCPUs."]}}